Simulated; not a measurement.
{"series": "HN(CH3)2* → N(CH3)2* + H* on γ-TiAl(110)", "what_changes": "the layer that covers the face", "about": "These values are gathered from the members' own records, and the series may have further members that aren't given here. A pair of members is compared in the methods that have both. The methods disagree on it if two put it in opposite orders, each by more than any stated margin, and it's otherwise too close to tell if one is within that margin. Signs are counted likewise. A percentage is null where the mean size is within the margin. Agreement between methods doesn't show that they're right.", "quantities": [{"quantity": "the top above the free molecule, in eV", "methods_and_checks": ["Plane-wave PAW DFT. rev-vdW-DF2 made the structures and vibrations, from starts that learned potentials proposed, and r²SCAN+rVV10, optB88-vdW and RPBE are single points on those structures. optB88-vdW is close kin to rev-vdW-DF2, so their agreement shows little. RPBE has no dispersion, so it binds large fragments too weakly, to the slab and to each other. A star marks what is adsorbed. Energies are electronic, with no zero-point energy unless they say so. PET-MAD ran with D3 dispersion. A covered cell keeps its whole layer, and no barrier to getting through that is counted. Against 15 barriers of small molecules on Ru, Rh, Ir and NiAl, derived from measurements (three are those of functionals that match molecular beams, one of them RPBE), the mean absolute error was 0.41 eV (46% of the mean size) in rev-vdW-DF2, 0.50 (55%) in r²SCAN+rVV10, 0.35 (39%) in optB88-vdW and 0.16 (18%) in RPBE. On average rev-vdW-DF2 put the 7 from the gas 0.56 eV (77%) too low, the 5 splittings on the surface 0.29 eV (31%) too low and the 3 recombinations 0.28 eV (22%) too high. In rev-vdW-DF2, 29 differences between them of over 0.2 eV (0.87 on average) were 58% off, and 86% had the right sign. So rev-vdW-DF2 missed our pass mark (0.2 eV and 25%, with differences under 50% off and 85% right in sign). RPBE met it. Trends between faces are barely tested. No measured case had a halogen, a precursor or a large ligand, or was on Mo or a silicide. That check is of clean faces. Among spectators only two values were checked, water's binding among O on Ru and CO's barrier to burning among O on Rh (with 0.44 of a layer, against the measured 0.5), and the mean absolute error was 0.18 eV (20% of the mean size) in rev-vdW-DF2, 0.33 (37%) in r²SCAN+rVV10, 0.18 (21%) in optB88-vdW and 0.27 (30%) in RPBE. These are too few for a pass."], "members": [{"member": "none", "rev-vdW-DF2": -0.09, "r²SCAN+rVV10": -0.07, "optB88-vdW": -0.11, "RPBE": 0.69}, {"member": "C*, 12 in the cell, or 8.8 a nm²", "note": "Its own record lists doubts. ", "rev-vdW-DF2": -1.24, "r²SCAN+rVV10": -1.43, "optB88-vdW": -1.32, "RPBE": -0.5}, {"member": "Al*, 24 in the cell, or 17.5 a nm²", "rev-vdW-DF2": -0.27, "r²SCAN+rVV10": -0.28, "optB88-vdW": -0.35, "RPBE": 0.49}], "agreement": {"margin": 0.05, "all methods but RPBE": {"on_each_member's_sign": {"agree": 3, "disagree": 0}, "on_each_pair's_order": {"agree": 3, "disagree": 0}}, "all methods": {"on_each_member's_sign": {"agree": 1, "disagree": 2}, "on_each_pair's_order": {"agree": 3, "disagree": 0}}, "r²SCAN+rVV10 against rev-vdW-DF2": {"on_each_member's_sign": {"agree": 3, "disagree": 0}, "on_each_pair's_order": {"agree": 3, "disagree": 0}, "mean_difference": -0.06, "mean_absolute_difference_as_percent_of_the_mean_size": 13.7, "mean_absolute_difference_in_changes_between_members_as_percent_of_their_mean_size": 18.3}, "optB88-vdW against rev-vdW-DF2": {"on_each_member's_sign": {"agree": 3, "disagree": 0}, "on_each_pair's_order": {"agree": 3, "disagree": 0}, "mean_difference": -0.06, "mean_absolute_difference_as_percent_of_the_mean_size": 11.3, "mean_absolute_difference_in_changes_between_members_as_percent_of_their_mean_size": 5.2}, "RPBE against rev-vdW-DF2": {"on_each_member's_sign": {"agree": 1, "disagree": 2}, "on_each_pair's_order": {"agree": 3, "disagree": 0}, "mean_difference": 0.76, "mean_absolute_difference_as_percent_of_the_mean_size": 142.5, "mean_absolute_difference_in_changes_between_members_as_percent_of_their_mean_size": 3.5}}}]}